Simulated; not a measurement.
{"material": "amorphous SiO₂/largely crystalline HfO₂ with an oxide layer of 75% Yb and 25% Ti", "family": "dipole layers between amorphous silica and largely crystalline hafnia", "design": {"dopant": "Ti", "codopant": "Yb", "share": 75}, "added_cations_1e14_per_cm2": {"Ti": 1.81, "Yb": 5.44}, "method": "Learned potentials made this structure. NEP89 quenched the two films, and PET-MAD relaxed them, and then, with every mass set to 25 u, melted the middle of the stack at 5000 K, held it at 3200 K for 4.5 ps, cooled it to 1400 K in 9 ps and then to 100 K, and relaxed it. r²SCAN in VASP at 420 eV (PAW, Γ point, dipole correction) then relaxed it for up to 12 steps, towards 0.12 eV/Å. Atoms tagged 0 stayed where the potentials put them, and those tagged 2 moved as one body. A threshold shift is the vacuum step of a blank, which is the same stack with a layer of HfO₂, less this stack's. The learned potential is poor for open 4f shells, so it melted Lu in place of Yb, and only the DFT relaxation tells the two apart. There Yb is trivalent, with its 4f electrons held in the core, so their levels are left out of the gap. Our DFT code has no PAW file of Eu, Gd or Yb with 4f in the core, so VASP calculated these cells. The undoped ones are our DFT code's.", "check_against_measurements": "This method missed its check: for six elements, differences between mean shifts were 0.32 V off, where 0.25 was allowed and predicting no change gives 0.44. That supports a large change's direction, and not its size. The other quantities are unchecked. Measured with Ti alone, in other stacks: about +0.25 V for 1 nm of its oxide (Maeng et al., Applied Physics Letters 96, 082905, 2010). No measured shift was compared for Yb.", "limits": "There is no silicon channel, gate metal or fixed charge, and the layer was put at the interface by hand. The potentials have no explicit long-range electrostatics. PET-MAD's energies favour large dipoles more than r²SCAN's do, so it probably exaggerates differences between layers. The slab's free faces can set its gap. The melt's height is fixed by an assumed volume for each oxide, which the added thickness mostly repeats.", "note": "This is one small glass. Its step scatters from glass to glass by 0.6 to 1.2 V, depending on the layer, so only the mean of many is a prediction. A state's shares are of its weight inside VASP's PAW spheres, and another division would give other shares.", "zero_of_the_shifts": "The blank only adds HfO₂ to HfO₂, which should shift nothing, yet its vacuum step lies 0.26 ± 0.05 V from that of the stack with no layer, for an unknown cause. So the zero of these shifts is unsure by about that much, and those from the blank were mostly more negative than the measured ones. This layer's mean shift is negative from the blank and positive from the stack with no layer, so the calculation doesn't show which way it moves a threshold.", "threshold_shift_of_all_cells_V": {"mean": -0.137, "standard_error": 0.068, "cells": 126, "mean_from_the_stack_with_no_layer": 0.123}, "r2SCAN": {"vacuum_step_hafnia_less_silica_eV": -0.468, "slab_gap_eV": 3.157, "highest_filled_state_shares": {"Si": 0.0, "O": 0.95, "Hf": 0.05, "Yb": 0.0, "Ti": 0.0}, "lowest_empty_state_shares": {"Si": 0.01, "O": 0.12, "Hf": 0.03, "Yb": 0.02, "Ti": 0.83}, "threshold_shift_V": -1.058, "largest_force_left_eV_per_angstrom": 0.324, "dopants": {"Ti": {"effective_coordination_number": 3.76, "oxygen_bond_angstrom": 1.817, "share_of_its_oxygens_on_Si": 0.38, "share_of_its_oxygens_on_Hf": 0.5}, "Yb": {"effective_coordination_number": 4.92, "oxygen_bond_angstrom": 2.186, "share_of_its_oxygens_on_Si": 0.57, "share_of_its_oxygens_on_Hf": 0.46}}, "Si_O_Si_bridges": 39, "oxygens_on_one_Si": 18, "O_O_bonds": 0}, "structure_from_the_learned_potentials": {"cell_angstrom": [10.5, 10.5, 29.0], "elements": "Si Si O O Si O Si O Si Si O O O O O O Si O O Si O O Si O O O O O Si O O O O Si O O Si Si O O Si O Si Si O O Si Si O O O O O O Si O O O O O O O Si O O Si O Si Si O O Si O O O Hf Hf O Hf Hf O Hf Hf O O O O O O Hf O O O O O O O O O Hf Hf O O O Hf Hf O O O Hf O O O O Hf O Hf O O Hf Hf O Hf Hf Hf Hf O O O O O Hf O Hf O O O O O Hf O O O Hf O O O Yb Yb O O Yb Ti O O O Yb Yb Ti O O O O O Yb", "tags": "101011110001111000100001101100000001100111100011101010011100011000010001112212221112122122111221222121121112122221211122121121211122221121211122111111111111111111111", "positions_angstrom": [[9.743, 7.528, 13.433], [3.743, 7.962, 6.168], [1.386, 10.16, 17.232], [6.683, 7.696, 8.063], [0.168, 9.416, 18.052], [1.447, 7.632, 9.853], [6.813, 8.423, 10.984], [2.686, 5.566, 9.154], [7.82, 4.75, 7.221], [2.595, 2.684, 7.498], [5.491, 1.182, 6.335], [1.898, 9.412, 11.966], [8.776, 3.423, 12.968], [6.224, 6.966, 10.452], [6.272, 9.662, 10.084], [7.615, 5.301, 8.74], [2.109, 6.927, 8.478], [10.08, 1.79, 8.334], [8.386, 8.398, 10.877], [6.416, 6.373, 8.948], [4.412, 10.348, 8.297], [3.906, 3.559, 7.817], [4.159, 0.345, 6.76], [6.387, 8.682, 12.568], [6.731, 3.022, 11.35], [9.396, 4.462, 7.058], [4.302, 2.804, 12.394], [4.456, 0.82, 10.697], [6.806, 7.455, 6.452], [1.114, 6.364, 7.346], [6.284, 1.548, 8.831], [2.072, 2.208, 8.934], [2.573, 7.153, 5.316], [4.028, 4.717, 8.938], [5.128, 5.672, 8.285], [10.327, 2.649, 10.689], [1.711, 7.854, 11.568], [6.64, 1.864, 7.266], [7.368, 5.939, 6.196], [5.51, 5.022, 12.774], [1.073, 0.309, 11.774], [0.136, 7.589, 11.991], [7.408, 9.631, 13.509], [9.496, 8.738, 6.524], [3.752, 9.564, 5.868], [1.523, 3.654, 6.824], [3.822, 1.289, 12.062], [0.602, 1.829, 9.571], [4.599, 4.236, 10.342], [0.493, 5.216, 5.128], [8.822, 8.829, 13.666], [6.892, 3.44, 6.988], [0.518, 4.447, 13.131], [9.544, 8.254, 8.085], [1.056, 6.641, 5.754], [9.499, 5.27, 10.9], [2.828, 6.972, 12.256], [0.714, 0.305, 10.187], [3.296, 7.754, 7.733], [2.926, 1.389, 6.607], [8.011, 1.134, 6.868], [9.213, 9.468, 17.354], [5.416, 3.841, 11.688], [10.473, 7.84, 5.571], [5.292, 7.533, 5.836], [9.605, 1.288, 6.84], [10.063, 10.273, 6.458], [5.381, 0.338, 9.478], [0.107, 3.94, 6.12], [7.954, 8.522, 5.981], [10.096, 2.412, 5.732], [9.57, 4.839, 12.416], [5.884, 2.537, 14.784], [3.857, 9.193, 18.916], [1.965, 3.991, 22.055], [8.684, 0.49, 23.437], [4.984, 0.376, 19.404], [4.683, 7.496, 21.861], [3.438, 0.492, 23.446], [6.098, 2.242, 22.336], [3.981, 8.314, 15.07], [1.087, 5.44, 14.861], [2.73, 3.621, 19.95], [9.935, 3.994, 21.85], [3.264, 1.653, 19.008], [9.934, 0.493, 21.854], [4.734, 2.245, 23.813], [5.998, 9.275, 20.261], [4.683, 0.496, 21.858], [0.851, 5.742, 22.336], [6.436, 7.59, 17.991], [5.915, 2.113, 20.201], [1.014, 2.426, 20.272], [9.932, 7.493, 21.851], [1.964, 7.494, 22.056], [8.415, 2.715, 19.092], [9.982, 2.245, 23.81], [7.542, 9.243, 23.86], [7.541, 5.738, 23.865], [7.328, 9.158, 16.95], [6.098, 9.242, 22.338], [4.173, 0.506, 13.451], [3.733, 3.007, 16.63], [2.291, 2.242, 23.872], [9.055, 3.504, 17.181], [9.922, 1.513, 19.622], [3.739, 0.164, 16.314], [2.292, 9.243, 23.871], [3.733, 6.694, 18.358], [3.436, 7.492, 23.448], [7.213, 0.492, 22.045], [4.684, 4.0, 21.861], [1.963, 0.492, 22.058], [5.085, 5.778, 15.873], [0.851, 2.242, 22.34], [4.476, 4.18, 18.972], [6.904, 6.026, 16.559], [6.123, 5.826, 20.233], [9.983, 9.238, 23.811], [8.687, 7.488, 23.437], [0.914, 5.898, 18.405], [7.54, 2.24, 23.859], [5.107, 7.57, 19.609], [3.706, 4.944, 17.164], [0.85, 9.241, 22.339], [2.187, 1.662, 17.199], [7.214, 3.992, 22.046], [2.994, 4.856, 14.513], [1.862, 1.902, 15.172], [1.971, 4.036, 18.141], [7.21, 7.49, 22.053], [3.436, 3.992, 23.447], [9.982, 5.739, 23.808], [8.686, 3.989, 23.435], [0.1, 2.025, 17.77], [0.842, 7.93, 18.218], [4.733, 5.743, 23.822], [10.476, 10.098, 19.493], [2.29, 5.743, 23.867], [6.459, 3.931, 19.596], [1.562, 5.451, 20.204], [9.656, 5.234, 18.002], [4.735, 9.245, 23.817], [6.096, 5.74, 22.344], [8.957, 6.105, 13.298], [8.733, 2.109, 15.493], [7.083, 4.414, 17.818], [8.471, 1.878, 11.452], [4.276, 6.406, 13.725], [6.572, 9.785, 14.982], [2.013, 6.133, 16.616], [2.885, 8.476, 17.188], [4.6, 9.987, 14.946], [7.579, 0.595, 12.899], [7.742, 7.55, 15.777], [6.211, 0.058, 17.871], [0.063, 2.362, 14.208], [3.774, 2.801, 14.573], [7.502, 3.05, 14.505], [2.224, 1.446, 12.035], [7.867, 4.522, 15.513], [10.357, 0.751, 12.726], [0.382, 7.297, 14.56], [0.089, 4.039, 15.784], [9.639, 7.152, 9.872]]}, "structure_after_r2SCAN": {"cell_angstrom": [10.5, 10.5, 29.0], "elements": "Si Si O O Si O Si O Si Si O O O O O O Si O O Si O O Si O O O O O Si O O O O Si O O Si Si O O Si O Si Si O O Si Si O O O O O O Si O O O O O O O Si O O Si O Si Si O O Si O O O Hf Hf O Hf Hf O Hf Hf O O O O O O Hf O O O O O O O O O Hf Hf O O O Hf Hf O O O Hf O O O O Hf O Hf O O Hf Hf O Hf Hf Hf Hf O O O O O Hf O Hf O O O O O Hf O O O Hf O O O Yb Yb O O Yb Ti O O O Yb Yb Ti O O O O O Yb", "tags": "101011110001111000100001101100000001100111100011101010011100011000010001112212221112122122111221222121121112122221211122121121211122221121211122111111111111111111111", "positions_angstrom": [[9.878, 7.623, 13.389], [3.743, 7.962, 6.168], [1.769, 10.432, 17.158], [6.683, 7.696, 8.063], [0.515, 9.671, 17.896], [1.548, 7.718, 9.838], [6.822, 8.398, 10.971], [2.675, 5.558, 9.149], [7.82, 4.75, 7.221], [2.595, 2.684, 7.498], [5.491, 1.182, 6.335], [1.981, 9.544, 11.971], [8.985, 3.559, 12.95], [6.212, 6.949, 10.458], [6.21, 9.616, 10.103], [7.615, 5.301, 8.74], [2.109, 6.927, 8.478], [10.08, 1.79, 8.334], [8.389, 8.389, 10.833], [6.416, 6.373, 8.948], [4.412, 10.348, 8.297], [3.906, 3.559, 7.817], [4.159, 0.345, 6.76], [6.454, 8.581, 12.6], [6.898, 3.213, 11.215], [9.396, 4.462, 7.058], [4.519, 2.809, 12.356], [4.451, 0.854, 10.663], [6.806, 7.455, 6.452], [1.114, 6.364, 7.346], [6.284, 1.548, 8.831], [2.072, 2.208, 8.934], [2.573, 7.153, 5.316], [4.028, 4.717, 8.938], [5.128, 5.672, 8.285], [10.407, 2.754, 10.667], [1.843, 7.988, 11.537], [6.64, 1.864, 7.266], [7.368, 5.939, 6.196], [5.586, 5.071, 12.744], [1.146, 0.438, 11.826], [0.277, 7.683, 11.955], [7.537, 9.657, 13.368], [9.496, 8.738, 6.524], [3.752, 9.564, 5.868], [1.523, 3.654, 6.824], [3.915, 1.338, 12.065], [0.61, 1.867, 9.565], [4.612, 4.255, 10.339], [0.493, 5.216, 5.128], [8.983, 8.946, 13.527], [6.892, 3.44, 6.988], [0.719, 4.651, 13.144], [9.544, 8.254, 8.085], [1.056, 6.641, 5.754], [9.714, 5.342, 10.852], [3.03, 7.181, 12.209], [0.696, 0.377, 10.258], [3.296, 7.754, 7.733], [2.926, 1.389, 6.607], [8.011, 1.134, 6.868], [9.628, 9.614, 17.078], [5.539, 3.914, 11.623], [10.473, 7.84, 5.571], [5.292, 7.533, 5.836], [9.605, 1.288, 6.84], [10.063, 10.273, 6.458], [5.385, 0.332, 9.48], [0.107, 3.94, 6.12], [7.954, 8.522, 5.981], [10.096, 2.412, 5.732], [9.776, 4.963, 12.385], [6.253, 2.757, 14.646], [4.306, 9.44, 18.928], [2.528, 4.213, 21.942], [9.247, 0.712, 23.324], [5.462, 0.609, 19.328], [5.246, 7.718, 21.748], [4.001, 0.714, 23.333], [6.662, 2.464, 22.223], [4.272, 8.503, 15.113], [1.399, 5.687, 14.857], [3.181, 3.86, 19.853], [10.498, 4.216, 21.738], [3.748, 1.91, 18.88], [10.497, 0.715, 21.742], [5.297, 2.468, 23.7], [6.516, 9.508, 20.153], [5.246, 0.718, 21.746], [1.414, 5.964, 22.224], [6.883, 7.833, 17.899], [6.408, 2.328, 20.088], [1.552, 2.625, 20.178], [10.495, 7.715, 21.739], [2.527, 7.716, 21.944], [8.881, 2.999, 19.057], [10.545, 2.467, 23.698], [8.105, 9.465, 23.748], [8.104, 5.96, 23.753], [7.72, 9.361, 16.797], [6.661, 9.464, 22.226], [4.338, 0.505, 13.384], [4.128, 3.309, 16.551], [2.854, 2.464, 23.759], [9.494, 3.775, 17.174], [10.386, 1.8, 19.552], [4.101, 0.399, 16.33], [2.855, 9.465, 23.758], [4.214, 6.97, 18.271], [3.999, 7.714, 23.335], [7.776, 0.714, 21.932], [5.247, 4.222, 21.748], [2.526, 0.714, 21.945], [5.458, 5.953, 15.767], [1.414, 2.464, 22.227], [4.914, 4.448, 18.882], [7.245, 6.261, 16.507], [6.617, 6.071, 20.133], [10.546, 9.46, 23.698], [9.25, 7.711, 23.325], [1.317, 6.182, 18.377], [8.103, 2.462, 23.747], [5.592, 7.825, 19.547], [4.082, 5.232, 17.129], [1.413, 9.464, 22.227], [2.636, 1.915, 17.1], [7.777, 4.214, 21.933], [3.286, 5.195, 14.411], [2.31, 2.205, 15.08], [2.396, 4.343, 18.092], [7.773, 7.712, 21.94], [3.999, 4.214, 23.334], [10.545, 5.962, 23.695], [9.25, 4.212, 23.323], [0.556, 2.317, 17.721], [1.237, 8.213, 18.169], [5.296, 5.965, 23.71], [10.689, 10.38, 19.295], [2.853, 5.965, 23.754], [6.883, 4.17, 19.511], [2.025, 5.708, 20.141], [10.082, 5.504, 17.976], [5.298, 9.467, 23.704], [6.659, 5.962, 22.231], [9.068, 6.226, 13.197], [9.111, 2.356, 15.512], [7.508, 4.631, 17.738], [8.572, 2.021, 11.45], [4.602, 6.705, 13.617], [6.844, 9.969, 14.874], [2.363, 6.405, 16.572], [3.278, 8.747, 17.212], [4.885, 10.184, 14.925], [7.618, 0.507, 12.536], [8.021, 7.749, 15.618], [6.619, 0.252, 17.745], [0.445, 2.581, 14.198], [4.183, 3.24, 14.492], [7.891, 3.343, 14.566], [2.32, 1.569, 12.054], [8.324, 4.83, 15.494], [10.488, 0.92, 12.827], [0.514, 7.425, 14.518], [0.499, 4.242, 15.769], [9.742, 7.222, 9.887]]}, "run_times": ["melt and quench of 2 cells with the learned potential PET-MAD, 64 runs (165 atoms): 2,220 to 6,643 s each on 4 vCPUs (AMD EPYC, Intel Xeon).", "r²SCAN relaxation in VASP, 127 runs (165 atoms): 1,233 to 15,288 s each on 16 vCPUs (AMD EPYC, Intel Xeon).", "HSE06 single point in VASP, 4 runs (165 atoms): 1,239 to 1,842 s each on 16 vCPUs (AMD EPYC, Intel Xeon)."]}